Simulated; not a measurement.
{"formula": "V5Fe4Co", "space_group": "P4/mmm", "property": "electric field gradients and quadrupole couplings", "method": {"name": "r²SCAN", "program": "dft", "known_error": "In our tests on 74 crystals, none a known magnet or with a U, 83 quadrupole couplings lay typically 10% from the measured ones, but small ones can be far off, and in four salts with nearly degenerate d orbitals Fe's Mössbauer splittings were mostly 1.6 to 3 times too large."}, "notes": ["The gradients are for atoms at rest. Vzz is the tensor's principal value of largest size. A coupling is the size of eQVzz/h, for the isotope's tabulated quadrupole moment Q (Stone, IAEA, INDC(NDS)-0833, 2021). A site's number counts its element's sites in the structure's order.", "The gradients are those of the magnetic state, whose order, uneven filling of the orbitals or slight distortion can give a site a gradient or an asymmetry that the structure's symmetry forbids. Where it makes a site's atoms differ, the largest is given. An NQR line leaves out the hyperfine field of that order, which would split it.", "The remaining notes are on the crystal's structure and ground state.", "r²SCAN puts the magnetic metals Cr, Fe and Co too low in energy beside many of their compounds, so one that has been made can seem unstable, most of all where that element is among its competing phases.", "r²SCAN can give a metal moments that are too large, or that the real one lacks, and can choose the wrong order."], "caution": "Some of these results are doubtful; see the notes after them.", "values": {"sites": {"V1": {"Vzz_1e21_V_per_m2": -0.01}, "V2": {"Vzz_1e21_V_per_m2": 0.09, "asymmetry": 0.0, "Vzz_axis": "along c", "isotope": "51V", "quadrupole_coupling_size_MHz": 0.109, "highest_NQR_line_MHz": 0.023}, "V3": {"Vzz_1e21_V_per_m2": 0.4, "asymmetry": 0.0, "Vzz_axis": "along c", "isotope": "51V", "quadrupole_coupling_size_MHz": 0.508, "highest_NQR_line_MHz": 0.109}, "Fe1": {"Vzz_1e21_V_per_m2": 0.33, "asymmetry": 0.0}, "Fe2": {"Vzz_1e21_V_per_m2": -1.02, "asymmetry": 0.0}, "Co": {"Vzz_1e21_V_per_m2": 0.13, "asymmetry": 0.0, "isotope": "59Co", "quadrupole_coupling_size_MHz": 1.35, "highest_NQR_line_MHz": 0.289}}}, "structure": {"cell": {"a": 2.929, "c": 14.474}, "sites": [["V", "1a", 0, 0, 0], ["V", "2g", 0, 0, 0.2021], ["V", "2g", 0, 0, 0.4021], ["Fe", "2h", 0.5, 0.5, 0.102], ["Fe", "2h", 0.5, 0.5, 0.3047], ["Co", "1d", 0.5, 0.5, 0.5]], "relaxed_in": "r²SCAN", "starting_structure": "a calculated one from the Alexandria database"}, "ground_state": {"method": "r²SCAN", "program": "dft", "energy_above_hull_meV_per_atom": 78, "magnetic_order": "ferrimagnetic"}, "notes_on_the_results": {"notes": ["At V1, a coarser mesh of k-points changes the gradient by 122%.", "By Löwdin's projections, V1's d orbitals hold 3.96 electrons, and dxy + dx²−y² − (dxz + dyz)/2 − dz² is +0.01, with z along the axis of Vzz; V2's d orbitals hold 3.95 electrons, and dxy + dx²−y² − (dxz + dyz)/2 − dz² is −0.01, with z along the axis of Vzz; V3's d orbitals hold 3.98 electrons, and dxy + dx²−y² − (dxz + dyz)/2 − dz² is +0.01, with z along the axis of Vzz. These counts move charge from anions to cations, so they compare only between sites with like neighbours, and to about 0.03 electron. A positive imbalance makes Vzz more positive, but uneven p orbitals, which aren't counted, often outweigh it.", "At Fe1, Fe2 and Co, a coarser mesh of k-points may change the gradient by up to a quarter, or by 0.04 × 10²¹ V/m² where it is small.", "At V1 the asymmetry comes out as 0.00, with Vzz along c, and 51V's coupling and highest NQR line as 0.011 and 0.002 MHz. Only Vzz is given as a value, and it shows only that the gradient is near zero, since in a metal so small a one may be mostly the k-mesh's noise."]}, "run_times": {"this_property": ["r²SCAN single point with electric field gradients, 2 runs (10 atoms, spin-polarised): 47 s (1,452 k-points) and 1.7 min (3,136 k-points) on 16 vCPUs (AMD EPYC).", "r²SCAN single point (10 atoms, 864 k-points, spin-polarised): 37 s on 16 vCPUs (AMD EPYC).", "Together these used 49 vCPU-minutes."]}}